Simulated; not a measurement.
{"formula": "BaMgAg2Ga", "space_group": "Imm2", "property": "plasma frequency and Fermi velocity", "method": {"name": "r²SCAN", "program": "The DFT code and BoltzTraP2 26.3.1", "known_error": "In our tests on 28 metals, its plasma frequencies missed the measured ones by 13% in the median and were mostly too high, most of all in the magnets Fe and FeSn, at 1.7 and 2.6 times the measured."}, "notes": ["BoltzTraP2 interpolated the bands from 258 irreducible k-points. The sums over the Fermi surface are at 300 K, without spin–orbit coupling. The plasma frequency is Drude's, unscreened. All electrons are taken to have one mean free path λ, which isn't calculated. Correlations that make electrons heavier are left out."], "values": {"plasma_frequency_eV": 4.28, "rms_fermi_velocity_1e5_m_per_s": 5.68, "resistivity_times_mean_free_path_1e-16_ohm_m2": 16.8, "lowest_plasma_frequency_eV": 3.24, "highest_plasma_frequency_eV": 5.01, "resistivity_times_mean_free_path_along_best_axis_1e-16_ohm_m2": 12.1, "resistivity_times_mean_free_path_along_worst_axis_1e-16_ohm_m2": 24.6}, "structure": {"cell": {"a": 4.36, "b": 4.726, "c": 12.065}, "sites": [["Ba", "2a", 0, 0, 0], ["Mg", "2b", 0, 0.5, 0.2547], ["Ag", "2a", 0, 0, 0.6084], ["Ag", "2b", 0, 0.5, 0.7549], ["Ga", "2a", 0, 0, 0.3793]], "relaxed_in": "r²SCAN", "starting_structure": "a calculated one from the Alexandria database"}, "ground_state": {"method": "r²SCAN", "program": "dft", "energy_above_hull_meV_per_atom": 92, "magnetic_order": "none"}, "notes_on_the_results": {"notes": ["The plasma frequency is 5.01 eV along a, 4.41 along c and 3.24 along b, with a root mean square of 4.28. On their own k-mesh, these sums have 0.54 states per eV and atom at the Fermi level.", "The resistivity times λ is 12.1 × 10⁻¹⁶ Ω m² along a, 18.0 along c and 24.6 along b, with a harmonic mean of 16.8."]}, "run_times": {"this_property": ["r²SCAN single point with band energies, 2 runs (5 atoms, 432 k-points): 27 s (bands at 110 k-points) and 40 s (bands at 258 k-points) on 4 vCPUs (AMD EPYC).", "r²SCAN single point with band energies (5 atoms, 432 k-points, bands at 320 k-points): 12 s on 16 vCPUs (AMD EPYC).", "BoltzTraP2, band interpolation and Boltzmann transport, 2 runs (5 atoms, 5 bands): 7 s (110 irreducible k-points) and 9 s (258 irreducible k-points) on 4 vCPUs (Intel Xeon).", "Together these used 8.7 vCPU-minutes."]}}